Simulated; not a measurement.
{"material": "Si₀.₄₆₈₇₅Ge₀.₅₃₁₂₅/Si₀.₂₅Ge₀.₇₅ on Si₀.₅Ge₀.₅(110)", "family": "junctions of silicon, germanium and tin", "design": {"substrate": "Si0.5Ge0.5", "face": "110", "first": "Si0.46875Ge0.53125", "second": "Si0.25Ge0.75"}, "junction": "Si₀.₄₆₈₇₅Ge₀.₅₃₁₂₅/Si₀.₂₅Ge₀.₇₅ on Si₀.₅Ge₀.₅(110)", "substrate": "Si0.5Ge0.5", "face": "110", "method": "VASP. Each layer is strained to the substrate's lattice and relaxed in r²SCAN+rVV10. Its band edges are HSE06's, plus the shift that spin–orbit coupling gives the valence edge in r²SCAN. A superlattice of the two, relaxed in r²SCAN, lines them up. An alloy's conduction edge is the centre of its lowest unfolded valley. Its valence edge comes from the centre of its cell's three top levels, split again by the standard three-band formula, with its parents' calculated splitting under this strain and the cell's own strength of spin–orbit coupling.", "check_against_measurements": {"summary": "Against 19 measured junctions on (001), the barrier for holes missed by 0.10 eV on average, which passed narrowly. Most were measured by only one laboratory each, 17 have pure silicon as one side, and only three differ in tin, by up to 10%. The four barriers for electrons all join silicon to alloys with at most 35% germanium, so those in germanium-rich or tin alloys are unchecked, as are junctions of germanium with its tin alloys, the (110) face and the gaps.", "properties": {"barrier for holes": {"bar": "met", "least_change_taken_as_resolved": "0.2 eV"}, "barrier for electrons": {"bar": "missed, with only four measured junctions against the six needed, though those were 0.05 eV off on average", "least_change_taken_as_resolved": "0.2 eV"}}}, "limits": "The atoms are at rest and the interfaces abrupt. Each layer is taken as coherent and uniform, whether or not it could be grown so. This method's gaps are mostly too small, by up to about 0.3 eV in cubic III–V compounds, 0.5 in cubic II–VI ones and 0.9 in ZnO, so it can close a narrow gap that is really open. Against the centre of the top levels in cells of 256 atoms, in r²SCAN without spin–orbit coupling, an alloy's valence edge was mostly within 0.04 eV, but up to 0.12 too low in alloys of very unlike anions, whose highest, partly localised level lay up to 0.18 above it. The small cell also mixes the valleys, so the conduction edge can lie 0.3 eV above the cell's lowest level, and is then uncertain by about 0.1.", "definition": "A barrier is the step in energy that a carrier meets in passing from the first layer into the second, as the mean of the superlattice's two interfaces. For electrons it is the second layer's conduction edge less the first's, and for holes the first layer's valence edge less the second's.", "barriers_eV": {"HSE06": {"electrons": 0.083, "holes": -0.228}, "HSE06 with spin–orbit coupling": {"electrons": 0.083, "holes": -0.239}}, "alignment_as_calculated": "of type II, with electrons in the first layer and holes in the second, whose edges lie 0.73 eV apart, though its smaller barrier is near enough to zero for the method's error to change the type", "first_layer": {"material": "Si0.46875Ge0.53125", "cell": "one special quasirandom structure of 32 atoms", "unstrained_a_by_Vegards_law_A": 5.548, "mean_strain_in_plane_percent": -0.13, "strain_along_growth_axis_percent": -0.18, "mean_tensile_stress_in_plane_GPa": 0.0, "mean_bond_lengths_A": {"Ge–Ge": 2.438, "Si–Ge": 2.395, "Si–Si": 2.359}, "band_gap_eV": {"HSE06": 1.03, "HSE06 with spin–orbit coupling": 0.97}, "HSE06_valleys_above_conduction_edge_eV": {"Δ": [0.03, 0.03, 0.0], "X": [0.16, 0.15, 0.11], "L": [0.4, 0.4, 0.41, 0.42], "Γ": [1.4]}, "splitting_of_top_two_valence_bands_from_its_parents_under_this_strain_eV": 0.011, "small_cells_own_highest_level_above_the_valence_edge_eV": 0.005, "structure_before_relaxing": {"cell_A": [[7.836, 0.0, 0.0], [0.0, 11.082, 0.0], [0.0, 0.0, 7.852]], "symbols": ["Ge", "Ge", "Ge", "Ge", "Ge", "Si", "Si", "Si", "Si", "Si", "Si", "Ge", "Si", "Ge", "Si", "Si", "Ge", "Si", "Ge", "Ge", "Ge", "Ge", "Ge", "Si", "Si", "Ge", "Ge", "Ge", "Si", "Si", "Ge", "Si"], "positions_A": [[0.0, 0.0, 0.982], [0.0, 1.385, 2.944], [1.959, 2.77, 2.944], [1.959, 4.156, 0.982], [0.0, 0.0, 4.908], [0.0, 1.385, 6.87], [1.959, 2.77, 6.87], [1.959, 4.156, 4.908], [0.0, 5.541, 0.982], [0.0, 6.926, 2.944], [1.959, 8.312, 2.944], [1.959, 9.697, 0.982], [0.0, 5.541, 4.908], [0.0, 6.926, 6.87], [1.959, 8.312, 6.87], [1.959, 9.697, 4.908], [3.918, 0.0, 0.982], [3.918, 1.385, 2.944], [5.877, 2.77, 2.944], [5.877, 4.156, 0.982], [3.918, 0.0, 4.908], [3.918, 1.385, 6.87], [5.877, 2.77, 6.87], [5.877, 4.156, 4.908], [3.918, 5.541, 0.982], [3.918, 6.926, 2.944], [5.877, 8.312, 2.944], [5.877, 9.697, 0.982], [3.918, 5.541, 4.908], [3.918, 6.926, 6.87], [5.877, 8.312, 6.87], [5.877, 9.697, 4.908]]}, "structure_after_relaxing": {"cell_A": [[7.836, 0.0, 0.0], [0.0, 11.082, 0.0], [0.0, 0.0, 7.832]], "symbols": ["Ge", "Ge", "Ge", "Ge", "Ge", "Si", "Si", "Si", "Si", "Si", "Si", "Ge", "Si", "Ge", "Si", "Si", "Ge", "Si", "Ge", "Ge", "Ge", "Ge", "Ge", "Si", "Si", "Ge", "Ge", "Ge", "Si", "Si", "Ge", "Si"], "positions_A": [[0.014, 0.024, 0.944], [0.004, 1.391, 2.952], [1.989, 2.793, 2.968], [1.958, 4.177, 0.953], [0.012, -0.035, 4.929], [0.03, 1.412, 6.835], [1.931, 2.793, 6.823], [1.958, 4.177, 4.92], [0.012, 5.572, 1.003], [0.03, 6.9, 2.952], [1.932, 8.288, 2.966], [1.96, 9.642, 0.979], [0.01, 5.52, 4.872], [0.025, 6.906, 6.839], [1.986, 8.288, 6.824], [1.96, 9.643, 4.895], [3.905, 0.024, 1.005], [3.913, 1.391, 2.953], [5.846, 2.794, 2.968], [5.877, 4.212, 0.979], [3.908, -0.035, 4.868], [3.889, 1.413, 6.836], [5.908, 2.794, 6.823], [5.877, 4.207, 4.896], [3.905, 5.572, 0.949], [3.888, 6.899, 2.952], [5.908, 8.289, 2.967], [5.878, 9.694, 0.975], [3.907, 5.52, 4.928], [3.892, 6.905, 6.839], [5.846, 8.289, 6.823], [5.878, 9.69, 4.899]]}}, "second_layer": {"material": "Si0.25Ge0.75", "cell": "one special quasirandom structure of 32 atoms", "unstrained_a_by_Vegards_law_A": 5.596, "mean_strain_in_plane_percent": -0.98, "strain_along_growth_axis_percent": 0.2, "mean_tensile_stress_in_plane_GPa": -1.6, "mean_bond_lengths_A": {"Ge–Ge": 2.428, "Si–Ge": 2.389, "Si–Si": 2.356}, "band_gap_eV": {"HSE06": 0.885, "HSE06 with spin–orbit coupling": 0.815}, "HSE06_valleys_above_conduction_edge_eV": {"Δ": [0.1, 0.1, 0.0], "X": [0.24, 0.21, 0.07], "L": [0.3, 0.32, 0.16, 0.17], "Γ": [0.91]}, "splitting_of_top_two_valence_bands_from_its_parents_under_this_strain_eV": 0.072, "small_cells_own_highest_level_above_the_valence_edge_eV": -0.013, "structure_before_relaxing": {"cell_A": [[7.836, 0.0, 0.0], [0.0, 11.082, 0.0], [0.0, 0.0, 7.961]], "symbols": ["Ge", "Ge", "Ge", "Ge", "Ge", "Ge", "Ge", "Si", "Si", "Ge", "Ge", "Ge", "Ge", "Ge", "Ge", "Ge", "Ge", "Ge", "Ge", "Ge", "Ge", "Ge", "Si", "Ge", "Si", "Si", "Ge", "Ge", "Si", "Ge", "Si", "Si"], "positions_A": [[0.0, 0.0, 0.995], [0.0, 1.385, 2.985], [1.959, 2.77, 2.985], [1.959, 4.156, 0.995], [0.0, 0.0, 4.976], [0.0, 1.385, 6.966], [1.959, 2.77, 6.966], [1.959, 4.156, 4.976], [0.0, 5.541, 0.995], [0.0, 6.926, 2.985], [1.959, 8.312, 2.985], [1.959, 9.697, 0.995], [0.0, 5.541, 4.976], [0.0, 6.926, 6.966], [1.959, 8.312, 6.966], [1.959, 9.697, 4.976], [3.918, 0.0, 0.995], [3.918, 1.385, 2.985], [5.877, 2.77, 2.985], [5.877, 4.156, 0.995], [3.918, 0.0, 4.976], [3.918, 1.385, 6.966], [5.877, 2.77, 6.966], [5.877, 4.156, 4.976], [3.918, 5.541, 0.995], [3.918, 6.926, 2.985], [5.877, 8.312, 2.985], [5.877, 9.697, 0.995], [3.918, 5.541, 4.976], [3.918, 6.926, 6.966], [5.877, 8.312, 6.966], [5.877, 9.697, 4.976]]}, "structure_after_relaxing": {"cell_A": [[7.836, 0.0, 0.0], [0.0, 11.082, 0.0], [0.0, 0.0, 7.93]], "symbols": ["Ge", "Ge", "Ge", "Ge", "Ge", "Ge", "Ge", "Si", "Si", "Ge", "Ge", "Ge", "Ge", "Ge", "Ge", "Ge", "Ge", "Ge", "Ge", "Ge", "Ge", "Ge", "Si", "Ge", "Si", "Si", "Ge", "Ge", "Si", "Ge", "Si", "Si"], "positions_A": [[-0.005, 0.006, 0.987], [-0.003, 1.387, 2.983], [1.964, 2.811, 3.001], [1.963, 4.209, 0.992], [-0.036, -0.025, 4.962], [-0.025, 1.417, 6.93], [1.968, 2.818, 6.913], [1.99, 4.186, 4.957], [-0.012, 5.551, 0.983], [-0.006, 6.893, 2.954], [1.99, 8.272, 2.97], [1.967, 9.685, 0.991], [0.019, 5.523, 4.963], [-0.029, 6.921, 6.957], [1.963, 8.295, 6.941], [1.962, 9.679, 4.956], [3.924, 0.012, 0.983], [3.923, 1.381, 2.979], [5.875, 2.796, 2.969], [5.872, 4.182, 0.967], [3.954, -0.019, 4.966], [3.945, 1.411, 6.934], [5.87, 2.8, 6.942], [5.846, 4.158, 4.979], [3.929, 5.573, 1.008], [3.924, 6.872, 2.98], [5.846, 8.291, 3.001], [5.87, 9.656, 0.969], [3.901, 5.546, 4.938], [3.945, 6.897, 6.931], [5.871, 8.311, 6.914], [5.873, 9.651, 4.979]]}}, "superlattice_before_relaxing": {"cell_A": [[7.836, 0.0, 0.0], [0.0, 11.082, 0.0], [0.0, 0.0, 31.524]], "symbols": ["Ge", "Ge", "Ge", "Ge", "Ge", "Si", "Si", "Si", "Si", "Si", "Si", "Ge", "Si", "Ge", "Si", "Si", "Ge", "Si", "Ge", "Ge", "Ge", "Ge", "Ge", "Si", "Si", "Ge", "Ge", "Ge", "Si", "Si", "Ge", "Si", "Ge", "Ge", "Ge", "Ge", "Ge", "Si", "Si", "Si", "Si", "Si", "Si", "Ge", "Si", "Ge", "Si", "Si", "Ge", "Si", "Ge", "Ge", "Ge", "Ge", "Ge", "Si", "Si", "Ge", "Ge", "Ge", "Si", "Si", "Ge", "Si", "Ge", "Ge", "Ge", "Ge", "Ge", "Ge", "Ge", "Si", "Si", "Ge", "Ge", "Ge", "Ge", "Ge", "Ge", "Ge", "Ge", "Ge", "Ge", "Ge", "Ge", "Ge", "Si", "Ge", "Si", "Si", "Ge", "Ge", "Si", "Ge", "Si", "Si", "Ge", "Ge", "Ge", "Ge", "Ge", "Ge", "Ge", "Si", "Si", "Ge", "Ge", "Ge", "Ge", "Ge", "Ge", "Ge", "Ge", "Ge", "Ge", "Ge", "Ge", "Ge", "Si", "Ge", "Si", "Si", "Ge", "Ge", "Si", "Ge", "Si", "Si"], "positions_A": [[0.014, 0.024, 0.944], [0.004, 1.391, 2.952], [1.989, 2.793, 2.968], [1.958, 4.177, 0.953], [0.012, 11.047, 4.929], [0.03, 1.412, 6.835], [1.931, 2.793, 6.823], [1.958, 4.177, 4.92], [0.012, 5.572, 1.003], [0.03, 6.9, 2.952], [1.932, 8.288, 2.966], [1.96, 9.642, 0.979], [0.01, 5.52, 4.872], [0.025, 6.906, 6.839], [1.986, 8.288, 6.824], [1.96, 9.643, 4.895], [3.905, 0.024, 1.005], [3.913, 1.391, 2.953], [5.846, 2.794, 2.968], [5.877, 4.212, 0.979], [3.908, 11.047, 4.868], [3.889, 1.413, 6.836], [5.908, 2.794, 6.823], [5.877, 4.207, 4.896], [3.905, 5.572, 0.949], [3.888, 6.899, 2.952], [5.908, 8.289, 2.967], [5.878, 9.694, 0.975], [3.907, 5.52, 4.928], [3.892, 6.905, 6.839], [5.846, 8.289, 6.823], [5.878, 9.69, 4.899], [0.014, 0.024, 8.776], [0.004, 1.391, 10.785], [1.989, 2.793, 10.8], [1.958, 4.177, 8.785], [0.012, 11.047, 12.761], [0.03, 1.412, 14.667], [1.931, 2.793, 14.655], [1.958, 4.177, 12.752], [0.012, 5.572, 8.836], [0.03, 6.9, 10.784], [1.932, 8.288, 10.799], [1.96, 9.642, 8.812], [0.01, 5.52, 12.704], [0.025, 6.906, 14.672], [1.986, 8.288, 14.657], [1.96, 9.643, 12.728], [3.905, 0.024, 8.837], [3.913, 1.391, 10.786], [5.846, 2.794, 10.8], [5.877, 4.212, 8.811], [3.908, 11.047, 12.7], [3.889, 1.413, 14.668], [5.908, 2.794, 14.655], [5.877, 4.207, 12.729], [3.905, 5.572, 8.781], [3.888, 6.899, 10.784], [5.908, 8.289, 10.799], [5.878, 9.694, 8.807], [3.907, 5.52, 12.76], [3.892, 6.905, 14.672], [5.846, 8.289, 14.656], [5.878, 9.69, 12.731], [7.831, 0.006, 16.651], [7.833, 1.387, 18.647], [1.964, 2.811, 18.666], [1.963, 4.209, 16.656], [7.8, 11.057, 20.626], [7.811, 1.417, 22.595], [1.968, 2.818, 22.577], [1.99, 4.186, 20.621], [7.824, 5.551, 16.647], [7.83, 6.893, 18.618], [1.99, 8.272, 18.634], [1.967, 9.685, 16.656], [0.019, 5.523, 20.628], [7.807, 6.921, 22.621], [1.963, 8.295, 22.606], [1.962, 9.679, 20.62], [3.924, 0.012, 16.648], [3.923, 1.381, 18.644], [5.875, 2.796, 18.634], [5.872, 4.182, 16.631], [3.954, 11.063, 20.63], [3.945, 1.411, 22.599], [5.87, 2.8, 22.606], [5.846, 4.158, 20.644], [3.929, 5.573, 16.673], [3.924, 6.872, 18.644], [5.846, 8.291, 18.666], [5.87, 9.656, 16.633], [3.901, 5.546, 20.602], [3.945, 6.897, 22.595], [5.871, 8.311, 22.578], [5.873, 9.651, 20.644], [7.831, 0.006, 24.581], [7.833, 1.387, 26.577], [1.964, 2.811, 26.595], [1.963, 4.209, 24.586], [7.8, 11.057, 28.556], [7.811, 1.417, 30.525], [1.968, 2.818, 30.507], [1.99, 4.186, 28.551], [7.824, 5.551, 24.577], [7.83, 6.893, 26.548], [1.99, 8.272, 26.564], [1.967, 9.685, 24.586], [0.019, 5.523, 28.557], [7.807, 6.921, 30.551], [1.963, 8.295, 30.536], [1.962, 9.679, 28.55], [3.924, 0.012, 24.578], [3.923, 1.381, 26.574], [5.875, 2.796, 26.564], [5.872, 4.182, 24.561], [3.954, 11.063, 28.56], [3.945, 1.411, 30.529], [5.87, 2.8, 30.536], [5.846, 4.158, 28.574], [3.929, 5.573, 24.603], [3.924, 6.872, 26.574], [5.846, 8.291, 26.596], [5.87, 9.656, 24.563], [3.901, 5.546, 28.532], [3.945, 6.897, 30.525], [5.871, 8.311, 30.508], [5.873, 9.651, 28.574]]}, "superlattice_after_relaxing": {"cell_A": [[7.836, 0.0, 0.0], [0.0, 11.082, 0.0], [0.0, 0.0, 31.524]], "symbols": ["Ge", "Ge", "Ge", "Ge", "Ge", "Si", "Si", "Si", "Si", "Si", "Si", "Ge", "Si", "Ge", "Si", "Si", "Ge", "Si", "Ge", "Ge", "Ge", "Ge", "Ge", "Si", "Si", "Ge", "Ge", "Ge", "Si", "Si", "Ge", "Si", "Ge", "Ge", "Ge", "Ge", "Ge", "Si", "Si", "Si", "Si", "Si", "Si", "Ge", "Si", "Ge", "Si", "Si", "Ge", "Si", "Ge", "Ge", "Ge", "Ge", "Ge", "Si", "Si", "Ge", "Ge", "Ge", "Si", "Si", "Ge", "Si", "Ge", "Ge", "Ge", "Ge", "Ge", "Ge", "Ge", "Si", "Si", "Ge", "Ge", "Ge", "Ge", "Ge", "Ge", "Ge", "Ge", "Ge", "Ge", "Ge", "Ge", "Ge", "Si", "Ge", "Si", "Si", "Ge", "Ge", "Si", "Ge", "Si", "Si", "Ge", "Ge", "Ge", "Ge", "Ge", "Ge", "Ge", "Si", "Si", "Ge", "Ge", "Ge", "Ge", "Ge", "Ge", "Ge", "Ge", "Ge", "Ge", "Ge", "Ge", "Ge", "Si", "Ge", "Si", "Si", "Ge", "Ge", "Si", "Ge", "Si", "Si"], "positions_A": [[-0.004, 0.012, 0.974], [-0.001, 1.392, 2.969], [1.988, 2.793, 2.971], [1.96, 4.208, 0.974], [0.014, 11.043, 4.942], [0.03, 1.411, 6.845], [1.931, 2.792, 6.831], [1.958, 4.172, 4.928], [-0.007, 5.572, 1.018], [0.026, 6.895, 2.966], [1.931, 8.28, 2.99], [1.96, 9.675, 1.04], [0.012, 5.518, 4.882], [0.026, 6.904, 6.845], [1.987, 8.284, 6.836], [1.96, 9.636, 4.913], [3.921, 0.022, 1.022], [3.918, 1.393, 2.964], [5.847, 2.792, 2.983], [5.878, 4.182, 0.974], [3.905, 11.044, 4.874], [3.888, 1.412, 6.84], [5.908, 2.792, 6.826], [5.876, 4.211, 4.904], [3.926, 5.56, 0.97], [3.892, 6.897, 2.964], [5.908, 8.284, 2.967], [5.874, 9.663, 0.951], [3.905, 5.518, 4.939], [3.891, 6.902, 6.849], [5.845, 8.287, 6.823], [5.878, 9.691, 4.897], [0.014, 0.022, 8.785], [0.004, 1.39, 10.794], [1.99, 2.791, 10.809], [1.958, 4.176, 8.793], [0.014, 11.046, 12.772], [0.029, 1.412, 14.681], [1.932, 2.795, 14.667], [1.957, 4.175, 12.761], [0.011, 5.57, 8.838], [0.031, 6.897, 10.782], [1.93, 8.285, 10.797], [1.96, 9.64, 8.816], [0.011, 5.517, 12.695], [0.027, 6.9, 14.657], [1.986, 8.279, 14.636], [1.959, 9.639, 12.719], [3.905, 0.022, 8.839], [3.913, 1.389, 10.786], [5.845, 2.792, 10.804], [5.876, 4.21, 8.815], [3.907, 11.041, 12.695], [3.889, 1.419, 14.652], [5.906, 2.792, 14.65], [5.877, 4.209, 12.728], [3.906, 5.571, 8.791], [3.887, 6.897, 10.797], [5.909, 8.286, 10.808], [5.877, 9.691, 8.811], [3.906, 5.517, 12.775], [3.891, 6.9, 14.69], [5.848, 8.281, 14.667], [5.879, 9.688, 12.743], [7.85, 0.018, 16.62], [7.837, 1.386, 18.631], [1.964, 2.81, 18.664], [1.962, 4.176, 16.634], [7.797, 11.06, 20.614], [7.81, 1.419, 22.584], [1.968, 2.82, 22.567], [1.989, 4.191, 20.613], [7.843, 5.551, 16.634], [7.834, 6.898, 18.604], [1.99, 8.281, 18.611], [1.967, 9.653, 16.594], [0.017, 5.527, 20.617], [7.808, 6.923, 22.616], [1.963, 8.3, 22.594], [1.963, 9.685, 20.603], [3.907, 0.014, 16.631], [3.918, 1.379, 18.634], [5.872, 2.797, 18.62], [5.871, 4.211, 16.636], [3.957, 11.065, 20.624], [3.945, 1.413, 22.594], [5.87, 2.803, 22.601], [5.846, 4.156, 20.635], [3.908, 5.584, 16.65], [3.919, 6.875, 18.631], [5.845, 8.296, 18.666], [5.872, 9.688, 16.656], [3.902, 5.549, 20.591], [3.945, 6.9, 22.585], [5.871, 8.312, 22.578], [5.873, 9.649, 20.645], [7.831, 0.008, 24.571], [7.833, 1.387, 26.569], [1.963, 2.812, 26.589], [1.963, 4.21, 24.577], [7.799, 11.057, 28.546], [7.811, 1.418, 30.511], [1.967, 2.816, 30.493], [1.99, 4.189, 28.543], [7.825, 5.554, 24.575], [7.83, 6.895, 26.551], [1.99, 8.277, 26.567], [1.967, 9.687, 24.58], [0.019, 5.527, 28.567], [7.808, 6.927, 30.567], [1.966, 8.305, 30.557], [1.964, 9.683, 28.561], [3.923, 0.015, 24.576], [3.923, 1.383, 26.575], [5.875, 2.798, 26.561], [5.872, 4.183, 24.557], [3.956, 11.067, 28.566], [3.944, 1.405, 30.545], [5.871, 2.802, 30.54], [5.845, 4.158, 28.574], [3.929, 5.574, 24.591], [3.924, 6.875, 26.561], [5.845, 8.293, 26.588], [5.869, 9.66, 24.558], [3.901, 5.549, 28.517], [3.945, 6.902, 30.507], [5.869, 8.317, 30.496], [5.873, 9.652, 28.563]]}, "run_times": ["r²SCAN+rVV10 relaxation of a strained layer in VASP, 2 runs (32 atoms): 1,415 to 4,700 s each on 16 vCPUs (AMD EPYC).", "r²SCAN and HSE06 levels of a strained layer in VASP, 2 runs (32 atoms): 2,100 to 2,106 s each on 16 vCPUs (AMD EPYC).", "r²SCAN levels of a strained layer, without and with spin–orbit coupling, in VASP, 2 runs (32 atoms): 848 to 922 s each on 16 vCPUs (AMD EPYC, Intel Xeon).", "r²SCAN relaxation of the superlattice in VASP (128 atoms): 1,405 s on 60 vCPUs (AMD EPYC)."]}